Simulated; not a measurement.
{"formula": "CrB", "space_group": "I4_1/amd", "property": "magnetic ground state among collinear orders", "method": {"name": "r²SCAN", "program": "dft", "known_error": "On metals of V to Ni other than oxides and halides in our tests, it told rightly whether a magnet has a net moment or is an antiferromagnet in 82 of 96, made strong magnets' net moments 14% too large on average, and gave moments to 13 of 22 that have no magnetic order."}, "notes": ["The moments are spins alone, and a site's is that within a sphere whose radius is about 0.4 of its atom's shortest bond."], "caution": "Some of these results are doubtful; see the notes after them.", "structure": {"origin_choice": 2, "cell": {"a": 2.907, "c": 15.594}, "sites": [["Cr", "8e", 0, 0.25, 0.0724], ["B", "8e", 0, 0.25, 0.2174]], "relaxed_in": "r²SCAN", "starting_structure": "a calculated one from the Materials Project"}, "values": {"magnetic_order": "antiferromagnetic", "kind_of_order_is_decided_in_this_method": false, "net_moment_μB_per_formula_unit": 0.0, "site_moments_μB": {"Cr": [0.45, -0.45]}, "list_of_orders": [{"order": "the ground state's order (spins opposed in half of the Cr–Cr pairs at 2.62 Å, half at 2.69 Å and all at 6.16 Å)", "energy_meV_per_magnetic_atom": -1.7}, {"order": "spins opposed in half of the Cr–Cr pairs at 2.62 Å, 3/4 at 2.69 Å and all at 6.16 Å (0.3 μB on Cr)", "energy_meV_per_magnetic_atom": -1.1}, {"order": "spins opposed in half of the Cr–Cr pairs at 2.62 Å, half at 2.69 Å and none at 6.16 Å (0.3 μB on Cr)", "energy_meV_per_magnetic_atom": -0.4}, {"order": "no moments", "energy_meV_per_magnetic_atom": 0}]}, "ground_state": {"method": "r²SCAN", "program": "dft", "energy_above_hull_meV_per_atom": 0}, "notes_on_the_results": {"notes": ["By their coarse meshes of k-points, the list's energies can be several meV off.", "The magnetic order is undecided, since the lowest states are too close to rank with confidence. The values are for one of them. Spins are opposed in half of the Cr–Cr pairs at 2.63 Å and in half at 2.69 Å. DFT often gives a metal weak moments that the real one lacks, so this one's may not be real.", "This is the lowest state found from 16 collinear starts. The list's distances and energies, per Cr, are from rougher runs with fewer k-points, on the structure relaxed from parallel spins. With the two compared states relaxed and with the full k-points, this state lies 1.9 meV per Cr below the state without moments."]}}